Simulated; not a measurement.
{"film": "amorphous In–Ga–Zn oxide (In:Ga:Zn = 5:1:6)", "defect": "an oxygen vacancy", "method": "Plane-wave PAW DFT in VASP 6.6.1, with the potentials In_d, Ga_d_GW, Zn, O and H, at 450 eV, in a periodic amorphous cell of about 72 metal atoms, made self-consistent at the one k-point (¼, ¼, ¼). Each run begins with a rough one in PBEsol, which in a charged cell gives a BRMIX warning, as it starts from neutral atoms. Every run is a single point at a structure that r²SCAN relaxed in our DFT code, in a cell that a learned potential had quenched. A defect's structure is a minimum from a search about one site. It needn't be the lowest there, nor its charge the stable one. The cell has one defect for about 100 O, and a uniform background cancels any charge. Its O are matched to the perfect film's by the least movement, which also names any vacant site, and a distance from the defect is from the nearest of that site and its H. The O K edge is the absorption of X-rays by one O's 1s electron, in the dipole approximation, as the mean of three polarisations. The cell is made self-consistent, without spin, with a whole 1s electron or half of one taken from that O and from the cell, in the meta-GGA r²SCAN or LAK. With that density held, the empty levels are found at four special k-points. A line's energy is its level, plus the cost in total energy of the whole hole in the same functional, plus one constant for each method, which puts crystalline ZnO's highest peak at 537.6 eV, the median of seven published spectra, which span 1.1 eV. Lines are Gaussians, 1 eV wide at half height, and there are no vibrations or excitations of a second electron. Everything is for 528 to 548 eV. The edge is where the cross-section first reaches 0.25 Mb, the mean energy is weighted by it, and a peak is a maximum that stands out by 3% of the highest. An initial-state shift is the depth of r²SCAN's 1s level with no hole, less the mean in the perfect cell. For that, the levels of the half of the atoms that lie furthest from the defect are aligned with the perfect cell's. The O is the hydroxyl's, or at a vacancy the one within 4 Å whose level the vacancy changes most, up or down. It's compared with the O at the same site of the perfect film. A film's spectrum would be the mean over all its O. The initial-state shifts aren't corrected for the charged defect's periodic images or background. In, Ga and Zn count as bonded to O within 2.65, 2.35 and 2.5 Å, and to H within 2.45, 2.2 and 2.25, and H to O within 1.3.", "film's_making": "The film is modelled by 7 cubic, periodic and stoichiometric cells of 162 atoms, with no surface and no hydrogen of their own. A learned potential cooled each from a melt, at 10 K/ps from 1,900 to 700 K, at no pressure. 1 more of this film's cells was dropped for beginning to crystallise. r²SCAN relaxed the cells to zero pressure, though a cube keeps a shear stress of about 1 GPa, and aged them: it put a vacancy (neutral, and +2) or a proton at each O, or a hydride beside each metal atom, relaxed, undid that and relaxed again, and kept any form that was over 0.04 eV lower with no O–O or metal–metal bond. A wider search can still find lower ones. A sputtered or ALD film isn't made so, and its structure may differ.", "known_errors": "At three sites in r²SCAN with a whole hole, a 3×3×3 mesh in place of the four k-points changed the cross-section by 1% on average, and moved the edge and peaks by at most 0.1 eV, though a faint peak can come or go. No larger cell was tried, and no second code has repeated a spectrum.", "lab_check": "Six measured peaks of crystalline β-Ga₂O₃, In₂O₃ and Mg(OH)₂ were compared with our nearest ones. On the scale that we had fixed beforehand, from the highest peaks of ZnO and MgO, r²SCAN's with a whole hole were 1.0 eV off on average, or 30% of the peaks' spacing, which misses our bar of 15%. That matched different peaks of MgO, so after seeing the spectra we set the scale here on ZnO alone. On it the miss is 0.5 eV (15%) with a whole hole in either functional, which is no fresh test. Half a hole does as well on the oxides, but gives no separate first peak in the hydroxide. The heights weren't checked, and we found no measured spectrum of a film like these or of a defect.", "series": "O K edges: oxygen vacancies in amorphous In–Ga–Zn oxide (In:Ga:Zn = 5:1:6)", "cell": {"name": "cell 5, site 76", "atoms_with_no_defect": "In30 Ga6 Zn36 O90", "side_Å": 12.78, "film's_density_g/cm³": 6.14}, "charge": "+2", "metals_about_the_vacant_site_in_the_perfect_film": "Zn4", "atoms_within_4_Å_of_the_defect_or_described_below,_by_their_numbers_in_this_cell,_xyz_in_Å": "the vacant site: 0.00 0.00 0.00; Zn 65: -0.51 1.77 -0.79; Zn 51: 1.43 -0.35 1.45; Zn 37: 0.61 -1.16 -1.63; O 152: -0.86 0.09 -1.98; Zn 54: -1.80 -0.71 1.21; O 79: 1.78 -1.59 -0.06; O 115: -0.33 -1.56 1.92; O 95: 1.75 1.65 1.21; O 81: -2.80 -1.26 -0.35; O 114: 1.06 2.38 -1.77; O 74: -0.84 3.05 0.72; Ga 35: -2.13 -1.41 -2.05; O 137: -0.60 -2.68 -1.90; O 143: 2.02 -0.31 -2.70; O 145: -3.07 0.66 1.37; O 124: -2.42 2.18 -1.31; Zn 66: 1.28 -3.48 0.24; Zn 50: -2.25 2.33 1.96; O 94: 1.57 -0.41 3.46; Zn 58: 1.06 1.44 -3.57", "O": "atom 94", "is": "the most changed O within 4 Å", "neighbours_(and_how_many_O_each_metal_has)": "Zn at 2.02 Å (4 O), Ga at 2.07 Å (5 O), Zn at 2.10 Å (4 O), In at 2.21 Å (5 O)", "from_the_defect_Å": 3.83, "in_the_perfect_film": "Ga at 1.90 Å (4 O), Zn at 2.07 Å (4 O), Zn at 2.19 Å (4 O), In at 2.28 Å (5 O)", "moved_from_there_Å": 0.32, "initial-state_shift_in_r²SCAN_eV": 0.32, "of_which_the_change_from_the_perfect_film_eV": -0.57, "absorption_in_the_perfect_film": {"cross-section_in_Mb_at_every_0.5_eV_from_528_eV": {"r²SCAN, whole hole": "0.00 0.00 0.00 0.00 0.00 0.00 0.02 0.09 0.31 0.68 0.87 0.90 0.89 0.87 0.91 0.95 0.99 1.00 0.97 0.94 0.85 0.66 0.50 0.45 0.39 0.34 0.36 0.39 0.40 0.38 0.36 0.33 0.32 0.30 0.30 0.30 0.28 0.27 0.28 0.30 0.32", "r²SCAN, half a hole": "0.00 0.00 0.00 0.00 0.00 0.01 0.06 0.19 0.45 0.68 0.75 0.81 0.81 0.84 0.90 1.03 1.15 1.16 1.22 1.32 1.18 0.90 0.74 0.61 0.50 0.49 0.52 0.51 0.49 0.48 0.45 0.41 0.38 0.37 0.36 0.33 0.31 0.31 0.33 0.34 0.34", "LAK, whole hole": "0.00 0.00 0.00 0.00 0.00 0.00 0.03 0.11 0.37 0.73 0.85 0.86 0.86 0.84 0.91 0.94 0.95 0.96 0.94 0.90 0.81 0.63 0.48 0.42 0.38 0.33 0.35 0.38 0.39 0.38 0.35 0.33 0.31 0.29 0.29 0.30 0.28 0.27 0.28 0.31 0.32"}, "peaks_in_eV_(and_Mb)": {"r²SCAN, whole hole": "533.7 (0.91), 536.3 (1.00), 541.9 (0.40)", "r²SCAN, half a hole": "537.5 (1.32)", "LAK, whole hole": "533.7 (0.87), 536.4 (0.96), 541.9 (0.39)"}, "edge_eV": {"r²SCAN, whole hole": 531.89, "r²SCAN, half a hole": 531.64, "LAK, whole hole": 531.81}, "mean_energy_eV": {"r²SCAN, whole hole": 538.05, "r²SCAN, half a hole": 538.28, "LAK, whole hole": 538.02}}, "absorption_with_the_defect": {"cross-section_in_Mb_at_every_0.5_eV_from_528_eV": {"r²SCAN, whole hole": "0.00 0.00 0.00 0.00 0.01 0.04 0.17 0.45 0.66 0.63 0.64 0.73 0.81 0.82 0.71 0.68 0.73 0.66 0.63 0.67 0.68 0.68 0.68 0.69 0.68 0.69 0.74 0.66 0.50 0.40 0.35 0.31 0.30 0.30 0.32 0.35 0.36 0.36 0.35 0.34 0.35", "r²SCAN, half a hole": "0.00 0.00 0.00 0.00 0.02 0.09 0.29 0.59 0.69 0.64 0.66 0.74 0.85 0.83 0.81 0.89 0.82 0.70 0.74 0.77 0.78 0.79 0.81 0.81 0.81 0.91 0.98 0.88 0.66 0.52 0.44 0.40 0.38 0.38 0.39 0.41 0.41 0.40 0.40 0.40 0.41", "LAK, whole hole": "0.00 0.00 0.00 0.00 0.01 0.06 0.24 0.52 0.64 0.59 0.63 0.70 0.77 0.79 0.69 0.66 0.71 0.64 0.62 0.66 0.66 0.64 0.64 0.65 0.64 0.66 0.71 0.64 0.49 0.39 0.35 0.31 0.30 0.31 0.33 0.35 0.36 0.36 0.35 0.34 0.34"}, "peaks_in_eV_(and_Mb)": {"r²SCAN, whole hole": "532.1 (0.67), 534.3 (0.83), 535.9 (0.73), 541.0 (0.74)", "r²SCAN, half a hole": "531.9 (0.69), 534.2 (0.86), 535.6 (0.90), 541.0 (0.98)", "LAK, whole hole": "531.9 (0.64), 534.3 (0.79), 535.9 (0.71), 537.7 (0.67), 541.0 (0.71), 546.0 (0.36)"}, "edge_eV": {"r²SCAN, whole hole": 531.16, "r²SCAN, half a hole": 530.93, "LAK, whole hole": 531.02}, "mean_energy_eV": {"r²SCAN, whole hole": 538.42, "r²SCAN, half a hole": 538.57, "LAK, whole hole": 538.4}}, "change_from_the_perfect_film_eV": {"edge": {"r²SCAN, whole hole": -0.73, "r²SCAN, half a hole": -0.71, "LAK, whole hole": -0.79}, "mean energy": {"r²SCAN, whole hole": 0.37, "r²SCAN, half a hole": 0.28, "LAK, whole hole": 0.37}}, "run_times": ["r²SCAN ground state, with core levels and field gradients, in VASP, 2 runs (161 to 162 atoms): 463 to 504 s each on 16 vCPUs (Intel Xeon).", "r²SCAN single point with a core hole, and its absorption at that density, in VASP, 2 runs (161 to 162 atoms): 2,327 to 2,449 s each on 16 vCPUs (AMD EPYC).", "r²SCAN single point with half a core hole, and its absorption at that density, in VASP, 2 runs (161 to 162 atoms): 2,105 to 2,219 s each on 16 vCPUs (AMD EPYC).", "LAK single point with a core hole, and its absorption at that density, in VASP, 2 runs (161 to 162 atoms): 2,094 to 2,250 s each on 16 vCPUs (AMD EPYC, Intel Xeon).", "LAK ground state, with core levels and field gradients, in VASP, 2 runs (161 to 162 atoms): 680 to 728 s each on 16 vCPUs (AMD EPYC)."]}